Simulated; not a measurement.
{"formula": "Ba2ZnHfTe5", "space_group": "Cmc2_1", "property": "band gap under pressure", "method": {"name": "r²SCAN+rVV10, from cells of slightly less and more volume with the shape and atoms relaxed, at 0 K", "program": "dft", "known_error": "In our tests of r²SCAN on nine mostly stiff crystals without moments, the gap's dE/d ln V was on average 1.0 eV from the measured one and its dE/dP 7 meV per GPa, though a soft crystal's error per GPa can be many times that."}, "notes": ["The remaining notes are on the crystal's structure and ground state.", "The ground state's band edges weren't searched for again with spin–orbit coupling, so its gap with that may be too wide. The ground state's two gaps alone don't show whether spin–orbit coupling has inverted the bands.", "With spin–orbit coupling a gap in r²SCAN+rVV10 is usually too narrow, unless the bands are inverted, so it needn't be nearer the real one than the gap without."], "caution": "Some of these results are doubtful; see the notes after them.", "values": {"gap_slope_with_pressure_meV_per_GPa": -61.6, "gap_slope_with_log_volume_eV": 2.09, "least_direct_gap_slope_with_log_volume_eV": 1.86, "hydrostatic_bulk_modulus_GPa": 34.0}, "structure": {"cell": {"a": 4.392, "b": 19.973, "c": 13.856}, "sites": [["Ba", "4a", 0, 0.1148, 0], ["Ba", "4a", 0, 0.1264, 0.3775], ["Zn", "4a", 0, 0.439, 0.2494], ["Hf", "4a", 0, 0.206, 0.6738], ["Te", "4a", 0, 0.0601, 0.6423], ["Te", "4a", 0, 0.2882, 0.0351], ["Te", "4a", 0, 0.3036, 0.3179], ["Te", "4a", 0, 0.348, 0.6858], ["Te", "4a", 0, 0.4998, 0.4125]], "relaxed_in": "r²SCAN+rVV10", "starting_structure": "a calculated one from the Alexandria database"}, "ground_state": {"method": "r²SCAN+rVV10", "program": "dft", "energy_above_hull_meV_per_atom": 29, "band_gap_eV": 0.46, "band_gap_with_spin_orbit_eV": 0.23, "magnetic_order": "none"}, "notes_on_the_results": {"notes": ["With 2% less and more volume (steps of 0.02 in ln V), and the shape and atoms relaxed, the pressure changes by +0.71 and −0.65 GPa, which is a bulk modulus of 34.0 GPa. Each 1% of volume changes a by 0.19%, b by 0.50% and c by 0.31%.", "The r²SCAN+rVV10 gap changes by −43 meV when squeezed and by +40 meV when stretched, so dE/d ln V is 2.09 eV and dE/dP is −61.6 meV per GPa.", "The least direct gap changes by −38 meV when squeezed and by +36 meV when stretched, so its dE/d ln V is 1.86 eV and its dE/dP is −54.9 meV per GPa.", "Spin–orbit coupling may invert the bands, and these values, which leave it out, could then be far off.", "The remaining notes are on the crystal's structure and ground state.", "In r²SCAN+rVV10, a gap as narrow as this crystal's is often half the real one, or less."]}, "run_times": {"this_property": ["r²SCAN+rVV10 relaxation in a fixed cell, 6 runs (18 atoms, 80 k-points): from 41 s (1 step) to 2.3 min (5 steps) on 16 vCPUs (Intel Xeon), summing to 9.8 min.", "r²SCAN+rVV10 single point with band energies, 3 runs (18 atoms, 80 k-points, bands at 21 k-points): 26 to 42 s each on 16 vCPUs (Intel Xeon), summing to 98 s.", "Together these used 3.0 vCPU-hours."]}}